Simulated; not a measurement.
{"formula": "GaAsO4", "space_group": "P3_121", "property": "the elastic constants, and the bulk, shear and Young's moduli", "method": {"name": "small strains, starting from the crystal as relaxed in vdW-DF2", "program": "VASP 6.6.1", "run_in": "vdW-DF2", "as_run": ["VASP strained the relaxed crystal, in vdW-DF2."], "in_general": "The cell is strained slightly along each independent direction, its atoms are relaxed, and the elastic constants are read from the stresses, in the ground state's own method and magnetic order. The moduli are Hill's means for a dense polycrystal at 0 K. They say how a perfect crystal gives at first, and nothing of when it yields or breaks. Our DFT code, VASP or ABINIT gives the forces and stresses, and our own scripts fit the constants to them. Outside our DFT code they also relax the atoms, and they correct VASP's stress for its cutoff."}, "notes": ["VASP strained the relaxed crystal, in vdW-DF2."], "structure": {"cell": {"a": 5.108, "c": 11.751}, "sites": [["Ga", "3a", 0.4498, 0, "1/3"], ["As", "3b", 0.4485, 0, "5/6"], ["O", "6c", 0.0742, 0.6805, 0.285], ["O", "6c", 0.096, 0.7016, 0.7961]], "relaxed_in": "vdW-DF2", "starting_structure": "a measured one from the Crystallography Open Database"}, "values": {"bulk_modulus_in_GPa": 38, "shear_modulus_in_GPa": 21, "Young's_modulus_in_GPa": 53}, "notes_on_the_results": {"notes": ["Elastic constants in GPa (atoms relaxed under strains of about 1%, x along a and y in the plane of a and b): C₁₁ = 55.9, C₁₂ = 22.9, C₁₃ = 25.2, C₃₃ = 87.2, C₄₄ = 25.4, C₁₄ = −2.7.", "A polycrystal, by Hill's mean: bulk modulus 37.6 GPa, shear modulus 21.1 GPa, Young's modulus 53.4 GPa, Poisson's ratio 0.26."]}, "run_times": {"this_calculation": ["The learned potential PET-OMat, finite-difference Hessian to precondition DFT's relaxation, 5 runs (18 atoms): 7 to 11 s each on 4 vCPUs (Intel Xeon), summing to 48 s.", "VASP, vdW-DF2 relaxation in a fixed cell for the elastic constants, 5 runs (18 atoms, 72 k-points): from 1.7 min (2 steps) to 5.1 min (4 steps) on 32 vCPUs, summing to 18 min.", "Together these used 9.8 vCPU-hours."]}}